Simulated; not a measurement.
{"formula": "TlYV2O8", "space_group": "I-4m2", "property": "refractive index and optical absorption", "method": {"name": "r²SCAN by independent particles, moved to HSE06's gap, without excitons, local fields, phonons or spin–orbit coupling", "program": "dft", "known_error": "In our tests on 54 crystals with direct gaps over 1.2 eV, it missed the refractive index measured below the gap by 3% on average, while Abbe numbers were about a quarter too high, and absorption near the edge was often only half the measured."}, "notes": ["If p, d or f levels of Tl form a band edge, spin–orbit coupling mixes them, which can brighten a weak or forbidden transition, though not one that parity forbids, and can shrink the spread between polarisations.", "The onsets share the error of HSE06's gap. In our tests on 25 oxides of early transition metals to which it gave 2 to 4 eV, HSE06 missed the measured gap, mostly an edge of absorption, by 0.4 eV on average, and was usually too wide.", "The remaining notes are on the crystal's structure and ground state.", "In our tests on thirteen oxides of pentavalent V, the gap in r²SCAN was from 13% narrower than the measured one to 30% wider, and more often wider."], "structure": {"cell": {"a": 7.065, "c": 6.347}, "sites": [["Tl", "2a", 0, 0, 0], ["Y", "2c", 0, 0.5, 0.25], ["V", "2b", 0, 0, 0.5], ["V", "2d", 0, 0.5, 0.75], ["O", "8i", 0.1889, 0, 0.6676], ["O", "8i", 0.3143, 0, 0.0768]], "relaxed_in": "r²SCAN", "starting_structure": "a calculated one from the Alexandria database"}, "values": {"refractive_index_at_long_wavelengths": 2.16, "electronic_permittivity": 4.66, "refractive_index_at_589_nm": 2.24, "refractive_index_at_589_nm_by_polarisation": {"across c": 2.19, "along c": 2.34}, "birefringence_at_long_wavelengths": 0.143, "birefringence_at_589_nm": 0.155, "abbe_number": 19, "onset_of_direct_absorption_at_1_per_μm_eV": 3.43, "onset_above_band_gap_eV": 0.3, "onset_of_direct_absorption_at_10_per_μm_eV": 3.91, "direct_absorption_at_589_nm_per_μm": 0, "efficiency_of_an_ideal_solar_cell_0.5_μm_thick_by_direct_absorption_percent": 1.5}, "ground_state": {"method": "r²SCAN", "program": "dft", "energy_above_hull_meV_per_atom": 32, "magnetic_order": "none"}, "notes_on_the_results": {"notes": ["Every transition is moved up by 1.03 eV, which makes the least direct gap 3.13 eV, as in HSE06. That is also its band gap.", "The transition across r²SCAN's least direct gap, at Γ, is forbidden or nearly so: its Kane energy 2|p|²/m is under 0.01 eV. The first transition at that point whose mean Kane energy is 1 eV or more lies 1.94 eV higher.", "Direct absorption that is under 1 per μm, but can still matter in a thick piece, begins at the least direct gap of 3.13 eV.", "Some polarisation reaches 1 per μm at 3.41 eV, and at 3.53 eV all of them do, a spread of 0.12 eV. By axis, it is first reached at 3.41 eV across c and 3.53 eV along c.", "Up to 10 eV, the mean ε₂, smoothed by 0.1 eV, has peaks of 1.5 at 4.1 eV, 6.3 at 5.4 eV and 7.0 at 7.4 eV.", "Sunlight (AM1.5G) offers 1.3 mA/cm² above the band gap of 3.13 eV, of which a film 500 nm thick on a mirror, with no reflection at its front, absorbs 0.6. With only the radiative loss of a perfect absorber with that gap, a film's efficiency would be 1.5%."]}, "run_times": {"this_property": ["HSE06 single point (12 atoms, 4×4×4 k-mesh): 12 s on 16 vCPUs (Intel Xeon).", "r²SCAN single point with independent-particle optics (12 atoms, 5×5×5 k-mesh, 100 bands, k·p interpolation between the k-points): 59 s on 4 vCPUs (Intel Xeon).", "r²SCAN single point with independent-particle optics (12 atoms, 5×5×5 k-mesh, 1 k-point for the optics, 33 empty bands): 21 s on 4 vCPUs (Intel Xeon).", "Together these used 8.5 vCPU-minutes."]}}